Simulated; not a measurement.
{"formula": "Ba2PaIrO6", "space_group": "Fm-3m", "property": "orbital make-up of the electronic states", "method": {"name": "r²SCAN, with Löwdin's projections of the states", "program": "our DFT code", "known_error": "In our tests on 61 crystals, our DFT code and VASP agreed within 0.05 eV on a centre and 1 point on a share nine times in ten, but another choice of orbitals often changes a share by 10 to 60% of itself, and typically moves a centre by 0.1 eV, or by 0.3 for an early metal's d and 0.7 for a metal's p."}, "notes": ["Our DFT code projects the states on free atoms' orbitals, made orthogonal by Löwdin's method, and our own script averages over energy, so counts and shares are approximate.", "A shell's centre is the mean energy of the middle 80% of its filled states, over all its element's atoms, and its marks are the means around their 10% and 90% points. Its count includes its share of the bonds, so a formally empty shell has one too.", "What a shell has below the lowest energy that is counted, as in the 2s bands of N, O and F, is left out, so its count can be short.", "Energies are from the valence-band top, and states are counted down to −12 eV, or −17 for Ba 5p. A shell may have gaps between its marks, so its centre is a mean and needn't be a level. Weight in a distant band can pull a mark far out, and the centre too.", "In reality the 5f states of Pa are much changed by spin–orbit coupling and by correlation, which are left out, so their figures are only a rough guide.", "The shares of the highest filled and the lowest empty state are means over any states that are degenerate with them. Those within 0.3 eV can differ, since a flatter band nearby can outweigh that state.", "The rest of the states lies in shells that aren't named, such as most elements' outer s, or in no orbital, as between the atoms. Most metals' empty p shells aren't projected on, so their neighbours' counts and shares take in part of that weight.", "The empty d shell of Ba is projected on for the shares, and not for the counts.", "The d shells of Ba and Pa are wide enough to take in part of the neighbours' states, so their weight in the filled states can be too high.", "These states are calculated without spin–orbit coupling, which would split Ba 5p and Ir 5d.", "The remaining notes are on the crystal's structure and ground state.", "Few compounds of Pa have been made, so a missing competing phase is likelier than usual.", "Where empty 5f levels set the gap, that in r²SCAN can be far narrower than a hybrid functional's, and we haven't tested it against measurement.", "With spin–orbit coupling a gap in r²SCAN is usually too narrow, so it needn't be nearer the real one than the gap without."], "values": {"filled_shells": {"Ba 5p": {"electrons_per_atom": 5.9, "centre_eV": -12.98, "lower_mark_eV": -13.2, "upper_mark_eV": -12.2}, "Pa 6d": {"electrons_per_atom": 1.7, "centre_eV": -4.87, "lower_mark_eV": -6.6, "upper_mark_eV": -2.0}, "Pa 5f": {"electrons_per_atom": 1.6, "centre_eV": -3.63, "lower_mark_eV": -5.4, "upper_mark_eV": -0.6}, "Ir 5d": {"electrons_per_atom": 7.0, "centre_eV": -2.57, "lower_mark_eV": -6.2, "upper_mark_eV": -0.3}, "O 2p": {"electrons_per_atom": 4.8, "centre_eV": -4.22, "lower_mark_eV": -6.2, "upper_mark_eV": -2.4}}, "shares_within_0.3_eV_of_the_valence_band_top_percent": {"Ir 5d": 64, "O 2p": 30, "Pa 5f": 3, "Ba 5d": 1, "the rest": 1}, "shares_within_0.3_eV_of_the_conduction_band_bottom_percent": {"Pa 5f": 96, "Ba 5d": 3, "the rest": 1}, "shares_of_the_highest_filled_state_percent": {"Ir 5d": 65, "O 2p": 34, "Ba 5d": 1, "the rest": 1}, "shares_of_the_lowest_empty_state_percent": {"Pa 5f": 95, "Ba 5d": 4, "the rest": 1}}, "structure": {"cell": {"a": 8.43}, "sites": [["Ba", "8c", 0.25, 0.25, 0.25], ["Pa", "4a", 0, 0, 0], ["Ir", "4b", 0.5, 0.5, 0.5], ["O", "24e", 0.2564, 0, 0]], "relaxed_in": "r²SCAN", "starting_structure": "a calculated one from the Alexandria database"}, "ground_state": {"method": "r²SCAN", "program": "our DFT code", "energy_above_hull_meV_per_atom": 12, "magnetic_order": "none"}, "notes_on_the_results": {"notes": ["The highest energy at which Ba 5p holds most of the states is −12.78 eV, and the next band begins 5.50 eV above that."]}, "run_times": {"this_property": ["Our DFT code, r²SCAN single point with density of states, 2 runs (10 atoms, 5×5×5 k-mesh, 12×12×12 k-mesh for the density of states): 10 s each on 16 vCPUs (Intel Xeon).", "Of these, the runs added for the analysis of the shells (methods run: r²SCAN) used 2.7 vCPU-minutes.", "Of these, the runs added for the analysis of the band edges (methods run: r²SCAN) used 2.7 vCPU-minutes.", "A calculation may also rest on runs that weren't added for it."]}}